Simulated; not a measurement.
{"series": "interstitial O in a stack of SiO₂ on the polar faces of GaN, by its depth at interface 1, the Ga face, (0001), of GaN under SiO₂", "what_changes": "its depth, and with it the local bonds and strain, and the potential of any built-in field, which in a glass is an accident of this small cell", "about": "These values are gathered from the members' own records, and the series may have further members that aren't given here. A pair of members is compared in the methods that have both. The methods disagree on it if two put it in opposite orders, each by more than any stated margin, and it's otherwise too close to tell if one is within that margin. Signs are counted likewise. A percentage is null where the mean size is within the margin. Agreement between methods doesn't show that they're right.", "quantities": [{"quantity": "the formation energy of charge −1, in eV, with atoms exchanged with their elements and the Fermi level at the valence edge of GaN"}, {"quantity": "the level −1/−2, in eV over the valence edge of GaN", "methods_and_checks": ["Plane-wave PAW DFT, with waves that fade out about a cutoff of 510 eV and end at 561, the one k-point (¼, ¼, ¼) and 0.01 eV of Gaussian smearing. The meta-GGA r²SCAN and the screened hybrid HSE06 each relaxed all the atoms, at a fixed lattice. Each cell is a periodic stack of 200 to 350 atoms or so, and a charge's images are corrected for in a model of layered dielectrics. Each charge has the lowest form that a search found near that site with the charge kept at the defect. Where a level lies outside the stack's gap, one of its charges is only metastable, and may lie several eV over a form that gives its carrier to the bands. A layer's band edges are calculated apart, in the same functional on a k-mesh, and lined up by the potential at its inner atoms. They are the bulk material's, and lack a thin layer's confinement, though a monolayer's are those of the lone sheet. A crystal's have r²SCAN's shift from spin–orbit coupling, which nothing else has, and a glass's lie in the tails of its bands. Against 10 measured levels of dangling bonds at Si and SiC under SiO₂, HSE06 was 0.58 eV off on average (28% of the gap). That failed our check, as it did no better between like cases than predicting no change. On Si its +1/0 levels were on average 0.31 eV too low (28%), and its 0/−1 levels 0.13 eV too high (12%). On SiC those of a C adatom over a second-layer C, which may not be the measured centre, were 2.01 eV too high (62%). On the hollow site, which was tried afterwards, its +1/0 level was 0.43 eV too low (13%), and its 0/−1 level 0.92 eV too high (28%). Against 46 measured levels of main-group defects in bulk crystals, placed in the middle of such stacks' channels, HSE06 gave a value for 43, and was 0.13 eV off on average (7% of the gap). That missed our marks, but beat predicting no change between like cases. Against 24 measured levels of transition metals placed likewise, HSE06 was 0.18 eV off on average (13% of the gap). That passed our check. Against 9 measured levels in insulators, which are less surely assigned, HSE06 gave a value for 7, and was 0.54 eV off on average (8% of the insulator's calculated gap), mostly too low. That missed our marks, but beat predicting no change between like cases. Against 36 measured valence offsets at insulators, HSE06 was 0.73 eV off on average (36% of their size), mostly too low. That missed our marks, but beat predicting no change between like cases. HSE06's isotropic hyperfine couplings were a median of 22% from 9 measured ones. That missed our marks, but beat predicting no change between like cases."], "members": [{"member": "in charge −1, 4.3 Å into the GaN from interface 2, the N face, (000-1), of GaN under SiO₂; in charge −2, 4.7 Å into the GaN from interface 2, the N face, (000-1), of GaN under SiO₂ (started beside N68)", "note": "In HSE06 these two charges are never the lowest together. In HSE06 these atoms have left their sites in the clean stack, by up to 2.6 Å: in charge +2 and +1, N70. The energies and levels of such a charge include that rearrangement. In HSE06's charge +2 and +1 the added atom has pushed one of the stack's own over 2 Å away. The place given is the added atom's, and the trap may lie several Å from it.", "HSE06": 2.21, "HISS": 2.7, "TASK": 1.67, "r²SCAN": 1.67}, {"member": "in charge −1, 2.0 Å into the GaN from interface 1, the Ga face, (0001), of GaN under SiO₂; in charge −2, 2.2 Å into the GaN from interface 1, the Ga face, (0001), of GaN under SiO₂ (started beside N133)", "note": "In HSE06 these atoms have left their sites in the clean stack, by up to 3.6 Å: in charge +2 and +1, N134. The energies and levels of such a charge include that rearrangement. In HSE06's charge +2 and +1 the added atom has pushed one of the stack's own over 2 Å away. The place given is the added atom's, and the trap may lie several Å from it. A cell of twice the area moves HSE06's energy of charge −1 by +0.16 eV and −2 by +0.21 eV, so the values aren't converged to better than that."}, {"member": "in charge −1, 0.5 Å into the amorphous SiO₂ from interface 1, the Ga face, (0001), of GaN under SiO₂; in charge −2, 0.4 Å into the amorphous SiO₂ from interface 1, the Ga face, (0001), of GaN under SiO₂ (started beside O241)", "note": "In HSE06 these two charges are never the lowest together. In charge +1 the atoms ended in different forms in HSE06 and r²SCAN, so part of their difference is one of structure.", "HSE06": 2.09, "HISS": 2.53, "TASK": 1.5, "r²SCAN": 1.53}, {"member": "in charge −1, 0.5 Å into the amorphous SiO₂ from interface 1, the Ga face, (0001), of GaN under SiO₂; in charge −2, 0.5 Å into the amorphous SiO₂ from interface 1, the Ga face, (0001), of GaN under SiO₂ (started beside O263)", "note": "In HSE06's charge 0 the added atom has displaced one of the stack's own, which leaves O263 as the interstitial. ", "HSE06": 2.17, "HISS": 2.67, "TASK": 1.58, "r²SCAN": 1.61}, {"member": "in charge −1, 0.9 Å into the amorphous SiO₂ from interface 1, the Ga face, (0001), of GaN under SiO₂; in charge −2, 1.0 Å into the amorphous SiO₂ from interface 1, the Ga face, (0001), of GaN under SiO₂ (started beside O153)", "note": "In HSE06 these two charges are never the lowest together. In HSE06's charge +1, 0, −1 and −2 the added atom has pushed one of the stack's own over 2 Å away. The place given is the added atom's, and the trap may lie several Å from it.", "HSE06": 1.92, "HISS": 2.43, "TASK": 1.42, "r²SCAN": 1.32}, {"member": "in charge −1, 0.9 Å into the amorphous SiO₂ from interface 1, the Ga face, (0001), of GaN under SiO₂; in charge −2, 1.0 Å into the amorphous SiO₂ from interface 1, the Ga face, (0001), of GaN under SiO₂ (started beside O218)"}]}, {"quantity": "the formation energy of charge −2, in eV, with atoms exchanged with their elements and the Fermi level at the valence edge of GaN"}, {"quantity": "the level 0/−1, in eV over the valence edge of GaN", "methods_and_checks": ["Plane-wave PAW DFT, with waves that fade out about a cutoff of 510 eV and end at 561, the one k-point (¼, ¼, ¼) and 0.01 eV of Gaussian smearing. The meta-GGA r²SCAN and the screened hybrid HSE06 each relaxed all the atoms, at a fixed lattice. Each cell is a periodic stack of 200 to 350 atoms or so, and a charge's images are corrected for in a model of layered dielectrics. Each charge has the lowest form that a search found near that site with the charge kept at the defect. Where a level lies outside the stack's gap, one of its charges is only metastable, and may lie several eV over a form that gives its carrier to the bands. A layer's band edges are calculated apart, in the same functional on a k-mesh, and lined up by the potential at its inner atoms. They are the bulk material's, and lack a thin layer's confinement, though a monolayer's are those of the lone sheet. A crystal's have r²SCAN's shift from spin–orbit coupling, which nothing else has, and a glass's lie in the tails of its bands. Against 10 measured levels of dangling bonds at Si and SiC under SiO₂, HSE06 was 0.58 eV off on average (28% of the gap). That failed our check, as it did no better between like cases than predicting no change. On Si its +1/0 levels were on average 0.31 eV too low (28%), and its 0/−1 levels 0.13 eV too high (12%). On SiC those of a C adatom over a second-layer C, which may not be the measured centre, were 2.01 eV too high (62%). On the hollow site, which was tried afterwards, its +1/0 level was 0.43 eV too low (13%), and its 0/−1 level 0.92 eV too high (28%). Against 46 measured levels of main-group defects in bulk crystals, placed in the middle of such stacks' channels, HSE06 gave a value for 43, and was 0.13 eV off on average (7% of the gap). That missed our marks, but beat predicting no change between like cases. Against 24 measured levels of transition metals placed likewise, HSE06 was 0.18 eV off on average (13% of the gap). That passed our check. Against 9 measured levels in insulators, which are less surely assigned, HSE06 gave a value for 7, and was 0.54 eV off on average (8% of the insulator's calculated gap), mostly too low. That missed our marks, but beat predicting no change between like cases. Against 36 measured valence offsets at insulators, HSE06 was 0.73 eV off on average (36% of their size), mostly too low. That missed our marks, but beat predicting no change between like cases. HSE06's isotropic hyperfine couplings were a median of 22% from 9 measured ones. That missed our marks, but beat predicting no change between like cases."], "members": [{"member": "in charge 0, 5.1 Å into the GaN from interface 2, the N face, (000-1), of GaN under SiO₂; in charge −1, 4.3 Å into the GaN from interface 2, the N face, (000-1), of GaN under SiO₂ (started beside N68)", "note": "In HSE06 these two charges are never the lowest together. In HSE06 these atoms have left their sites in the clean stack, by up to 2.6 Å: in charge +2 and +1, N70. The energies and levels of such a charge include that rearrangement. In HSE06's charge +2 and +1 the added atom has pushed one of the stack's own over 2 Å away. The place given is the added atom's, and the trap may lie several Å from it.", "HSE06": 3.5, "HISS": 3.93, "TASK": 2.87, "r²SCAN": 2.7}, {"member": "in charge 0, 0.2 Å into the GaN from interface 1, the Ga face, (0001), of GaN under SiO₂; in charge −1, 2.0 Å into the GaN from interface 1, the Ga face, (0001), of GaN under SiO₂ (started beside N133)", "note": "In HSE06 these atoms have left their sites in the clean stack, by up to 3.6 Å: in charge +2 and +1, N134. The energies and levels of such a charge include that rearrangement. In HSE06's charge +2 and +1 the added atom has pushed one of the stack's own over 2 Å away. The place given is the added atom's, and the trap may lie several Å from it. A cell of twice the area moves HSE06's energy of charge −1 by +0.16 eV and −2 by +0.21 eV, so the values aren't converged to better than that.", "HSE06": 2.22, "HISS": 2.78, "TASK": 1.06, "r²SCAN": 1.4}, {"member": "in charge 0, 0.2 Å into the GaN from interface 1, the Ga face, (0001), of GaN under SiO₂; in charge −1, 0.5 Å into the amorphous SiO₂ from interface 1, the Ga face, (0001), of GaN under SiO₂ (started beside O241)", "note": "In HSE06 these two charges are never the lowest together. In charge +1 the atoms ended in different forms in HSE06 and r²SCAN, so part of their difference is one of structure.", "HSE06": 2.41, "HISS": 3.04, "TASK": 1.36, "r²SCAN": 1.6}, {"member": "in charge 0, 0.1 Å into the GaN from interface 1, the Ga face, (0001), of GaN under SiO₂; in charge −1, 0.5 Å into the amorphous SiO₂ from interface 1, the Ga face, (0001), of GaN under SiO₂ (started beside O263)", "note": "In HSE06's charge 0 the added atom has displaced one of the stack's own, which leaves O263 as the interstitial. ", "HSE06": 2.06, "HISS": 2.61, "TASK": 1.01}, {"member": "in charge 0, 0.8 Å into the amorphous SiO₂ from interface 1, the Ga face, (0001), of GaN under SiO₂; in charge −1, 0.9 Å into the amorphous SiO₂ from interface 1, the Ga face, (0001), of GaN under SiO₂ (started beside O153)", "note": "In HSE06 these two charges are never the lowest together. In HSE06's charge +1, 0, −1 and −2 the added atom has pushed one of the stack's own over 2 Å away. The place given is the added atom's, and the trap may lie several Å from it.", "HSE06": 2.19, "HISS": 2.75, "TASK": 1.13, "r²SCAN": 1.4}, {"member": "in charge 0, 6.2 Å into the amorphous SiO₂ from interface 1, the Ga face, (0001), of GaN under SiO₂; in charge −1, 0.9 Å into the amorphous SiO₂ from interface 1, the Ga face, (0001), of GaN under SiO₂ (started beside O218)", "r²SCAN": 0.4}]}, {"quantity": "the level 0/−2, in eV over the valence edge of GaN", "methods_and_checks": ["Plane-wave PAW DFT, with waves that fade out about a cutoff of 510 eV and end at 561, the one k-point (¼, ¼, ¼) and 0.01 eV of Gaussian smearing. The meta-GGA r²SCAN and the screened hybrid HSE06 each relaxed all the atoms, at a fixed lattice. Each cell is a periodic stack of 200 to 350 atoms or so, and a charge's images are corrected for in a model of layered dielectrics. Each charge has the lowest form that a search found near that site with the charge kept at the defect. Where a level lies outside the stack's gap, one of its charges is only metastable, and may lie several eV over a form that gives its carrier to the bands. A layer's band edges are calculated apart, in the same functional on a k-mesh, and lined up by the potential at its inner atoms. They are the bulk material's, and lack a thin layer's confinement, though a monolayer's are those of the lone sheet. A crystal's have r²SCAN's shift from spin–orbit coupling, which nothing else has, and a glass's lie in the tails of its bands. Against 10 measured levels of dangling bonds at Si and SiC under SiO₂, HSE06 was 0.58 eV off on average (28% of the gap). That failed our check, as it did no better between like cases than predicting no change. On Si its +1/0 levels were on average 0.31 eV too low (28%), and its 0/−1 levels 0.13 eV too high (12%). On SiC those of a C adatom over a second-layer C, which may not be the measured centre, were 2.01 eV too high (62%). On the hollow site, which was tried afterwards, its +1/0 level was 0.43 eV too low (13%), and its 0/−1 level 0.92 eV too high (28%). Against 46 measured levels of main-group defects in bulk crystals, placed in the middle of such stacks' channels, HSE06 gave a value for 43, and was 0.13 eV off on average (7% of the gap). That missed our marks, but beat predicting no change between like cases. Against 24 measured levels of transition metals placed likewise, HSE06 was 0.18 eV off on average (13% of the gap). That passed our check. Against 9 measured levels in insulators, which are less surely assigned, HSE06 gave a value for 7, and was 0.54 eV off on average (8% of the insulator's calculated gap), mostly too low. That missed our marks, but beat predicting no change between like cases. Against 36 measured valence offsets at insulators, HSE06 was 0.73 eV off on average (36% of their size), mostly too low. That missed our marks, but beat predicting no change between like cases. HSE06's isotropic hyperfine couplings were a median of 22% from 9 measured ones. That missed our marks, but beat predicting no change between like cases."], "members": [{"member": "in charge 0, 5.1 Å into the GaN from interface 2, the N face, (000-1), of GaN under SiO₂; in charge −2, 4.7 Å into the GaN from interface 2, the N face, (000-1), of GaN under SiO₂ (started beside N68)", "note": "In HSE06 these atoms have left their sites in the clean stack, by up to 2.6 Å: in charge +2 and +1, N70. The energies and levels of such a charge include that rearrangement. In HSE06's charge +2 and +1 the added atom has pushed one of the stack's own over 2 Å away. The place given is the added atom's, and the trap may lie several Å from it.", "HSE06": 2.86, "HISS": 3.32, "TASK": 2.27, "r²SCAN": 2.18}, {"member": "in charge 0, 0.2 Å into the GaN from interface 1, the Ga face, (0001), of GaN under SiO₂; in charge −2, 0.4 Å into the amorphous SiO₂ from interface 1, the Ga face, (0001), of GaN under SiO₂ (started beside O241)", "note": "In charge +1 the atoms ended in different forms in HSE06 and r²SCAN, so part of their difference is one of structure.", "HSE06": 2.25, "HISS": 2.78, "r²SCAN": 1.56}, {"member": "in charge 0, 0.8 Å into the amorphous SiO₂ from interface 1, the Ga face, (0001), of GaN under SiO₂; in charge −2, 1.0 Å into the amorphous SiO₂ from interface 1, the Ga face, (0001), of GaN under SiO₂ (started beside O153)", "note": "In HSE06's charge +1, 0, −1 and −2 the added atom has pushed one of the stack's own over 2 Å away. The place given is the added atom's, and the trap may lie several Å from it.", "HSE06": 2.06, "HISS": 2.59, "r²SCAN": 1.36}]}, {"quantity": "the formation energy of charge 0, in eV, with atoms exchanged with their elements"}, {"quantity": "the level +1/0, in eV over the valence edge of GaN", "methods_and_checks": ["Plane-wave PAW DFT, with waves that fade out about a cutoff of 510 eV and end at 561, the one k-point (¼, ¼, ¼) and 0.01 eV of Gaussian smearing. The meta-GGA r²SCAN and the screened hybrid HSE06 each relaxed all the atoms, at a fixed lattice. Each cell is a periodic stack of 200 to 350 atoms or so, and a charge's images are corrected for in a model of layered dielectrics. Each charge has the lowest form that a search found near that site with the charge kept at the defect. Where a level lies outside the stack's gap, one of its charges is only metastable, and may lie several eV over a form that gives its carrier to the bands. A layer's band edges are calculated apart, in the same functional on a k-mesh, and lined up by the potential at its inner atoms. They are the bulk material's, and lack a thin layer's confinement, though a monolayer's are those of the lone sheet. A crystal's have r²SCAN's shift from spin–orbit coupling, which nothing else has, and a glass's lie in the tails of its bands. Against 10 measured levels of dangling bonds at Si and SiC under SiO₂, HSE06 was 0.58 eV off on average (28% of the gap). That failed our check, as it did no better between like cases than predicting no change. On Si its +1/0 levels were on average 0.31 eV too low (28%), and its 0/−1 levels 0.13 eV too high (12%). On SiC those of a C adatom over a second-layer C, which may not be the measured centre, were 2.01 eV too high (62%). On the hollow site, which was tried afterwards, its +1/0 level was 0.43 eV too low (13%), and its 0/−1 level 0.92 eV too high (28%). Against 46 measured levels of main-group defects in bulk crystals, placed in the middle of such stacks' channels, HSE06 gave a value for 43, and was 0.13 eV off on average (7% of the gap). That missed our marks, but beat predicting no change between like cases. Against 24 measured levels of transition metals placed likewise, HSE06 was 0.18 eV off on average (13% of the gap). That passed our check. Against 9 measured levels in insulators, which are less surely assigned, HSE06 gave a value for 7, and was 0.54 eV off on average (8% of the insulator's calculated gap), mostly too low. That missed our marks, but beat predicting no change between like cases. Against 36 measured valence offsets at insulators, HSE06 was 0.73 eV off on average (36% of their size), mostly too low. That missed our marks, but beat predicting no change between like cases. HSE06's isotropic hyperfine couplings were a median of 22% from 9 measured ones. That missed our marks, but beat predicting no change between like cases."], "members": [{"member": "in charge +1, 5.8 Å into the GaN from interface 2, the N face, (000-1), of GaN under SiO₂; in charge 0, 5.1 Å into the GaN from interface 2, the N face, (000-1), of GaN under SiO₂ (started beside N68)", "note": "In HSE06 these atoms have left their sites in the clean stack, by up to 2.6 Å: in charge +2 and +1, N70. The energies and levels of such a charge include that rearrangement. In HSE06's charge +2 and +1 the added atom has pushed one of the stack's own over 2 Å away. The place given is the added atom's, and the trap may lie several Å from it.", "HSE06": 1.57, "HISS": 2.04, "TASK": 1.05, "r²SCAN": 1.06}, {"member": "in charge +1, 4.0 Å into the GaN from interface 1, the Ga face, (0001), of GaN under SiO₂; in charge 0, 3.0 Å into the GaN from interface 1, the Ga face, (0001), of GaN under SiO₂ (started beside N101)", "note": "In HSE06 these atoms have left their sites in the clean stack, by up to 2.7 Å: in charge +2 and +1, N101. The energies and levels of such a charge include that rearrangement. In HSE06's charge +2 and +1 the added atom has pushed one of the stack's own over 2 Å away. The place given is the added atom's, and the trap may lie several Å from it.", "HSE06": 2.33, "HISS": 2.77, "TASK": 2.13, "r²SCAN": 1.8}, {"member": "in charge +1, 1.4 Å into the GaN from interface 1, the Ga face, (0001), of GaN under SiO₂; in charge 0, 0.2 Å into the GaN from interface 1, the Ga face, (0001), of GaN under SiO₂ (started beside N133)", "note": "In HSE06 these atoms have left their sites in the clean stack, by up to 3.6 Å: in charge +2 and +1, N134. The energies and levels of such a charge include that rearrangement. In HSE06's charge +2 and +1 the added atom has pushed one of the stack's own over 2 Å away. The place given is the added atom's, and the trap may lie several Å from it. A cell of twice the area moves HSE06's energy of charge −1 by +0.16 eV and −2 by +0.21 eV, so the values aren't converged to better than that.", "HSE06": 1.35, "HISS": 1.77, "TASK": 0.67, "r²SCAN": 0.84}, {"member": "in charge +1, 0.5 Å into the GaN from interface 1, the Ga face, (0001), of GaN under SiO₂; in charge 0, 0.2 Å into the GaN from interface 1, the Ga face, (0001), of GaN under SiO₂ (started beside O241)", "note": "In charge +1 the atoms ended in different forms in HSE06 and r²SCAN, so part of their difference is one of structure.", "HSE06": 0.51, "HISS": 0.98, "TASK": -0.28, "r²SCAN": -0.19}, {"member": "in charge +1, 0.8 Å into the amorphous SiO₂ from interface 1, the Ga face, (0001), of GaN under SiO₂; in charge 0, 0.8 Å into the amorphous SiO₂ from interface 1, the Ga face, (0001), of GaN under SiO₂ (started beside O153)", "note": "In HSE06's charge +1, 0, −1 and −2 the added atom has pushed one of the stack's own over 2 Å away. The place given is the added atom's, and the trap may lie several Å from it.", "HSE06": 0.44, "HISS": 0.79, "TASK": -0.15, "r²SCAN": -0.07}, {"member": "in charge +1, 3.0 Å into the amorphous SiO₂ from interface 1, the Ga face, (0001), of GaN under SiO₂; in charge 0, 6.2 Å into the amorphous SiO₂ from interface 1, the Ga face, (0001), of GaN under SiO₂ (started beside O218)", "HSE06": 0.01, "HISS": 0.33, "TASK": -0.2, "r²SCAN": -0.44}], "agreement": {"margin": 0.05, "HISS against HSE06": {"on_each_member's_sign": {"agree": 5, "disagree": 0, "too_close_to_tell": 1}, "on_each_pair's_order": {"agree": 15, "disagree": 0}, "mean_difference": 0.412, "mean_absolute_difference_as_percent_of_the_mean_size": 39.8, "mean_absolute_difference_in_changes_between_members_as_percent_of_their_mean_size": 7.1}, "TASK against HSE06": {"on_each_member's_sign": {"agree": 3, "disagree": 2, "too_close_to_tell": 1}, "on_each_pair's_order": {"agree": 12, "disagree": 2, "too_close_to_tell": 1}, "mean_difference": -0.498, "mean_absolute_difference_as_percent_of_the_mean_size": 48.1, "mean_absolute_difference_in_changes_between_members_as_percent_of_their_mean_size": 28.0}, "r²SCAN against HSE06": {"on_each_member's_sign": {"agree": 3, "disagree": 2, "too_close_to_tell": 1}, "on_each_pair's_order": {"agree": 14, "disagree": 1}, "mean_difference": -0.535, "mean_absolute_difference_as_percent_of_the_mean_size": 51.7, "mean_absolute_difference_in_changes_between_members_as_percent_of_their_mean_size": 8.3}}}, {"quantity": "the formation energy of charge +1, in eV, with atoms exchanged with their elements and the Fermi level at the valence edge of GaN"}, {"quantity": "the level +2/+1, in eV over the valence edge of GaN", "methods_and_checks": ["Plane-wave PAW DFT, with waves that fade out about a cutoff of 510 eV and end at 561, the one k-point (¼, ¼, ¼) and 0.01 eV of Gaussian smearing. The meta-GGA r²SCAN and the screened hybrid HSE06 each relaxed all the atoms, at a fixed lattice. Each cell is a periodic stack of 200 to 350 atoms or so, and a charge's images are corrected for in a model of layered dielectrics. Each charge has the lowest form that a search found near that site with the charge kept at the defect. Where a level lies outside the stack's gap, one of its charges is only metastable, and may lie several eV over a form that gives its carrier to the bands. A layer's band edges are calculated apart, in the same functional on a k-mesh, and lined up by the potential at its inner atoms. They are the bulk material's, and lack a thin layer's confinement, though a monolayer's are those of the lone sheet. A crystal's have r²SCAN's shift from spin–orbit coupling, which nothing else has, and a glass's lie in the tails of its bands. Against 10 measured levels of dangling bonds at Si and SiC under SiO₂, HSE06 was 0.58 eV off on average (28% of the gap). That failed our check, as it did no better between like cases than predicting no change. On Si its +1/0 levels were on average 0.31 eV too low (28%), and its 0/−1 levels 0.13 eV too high (12%). On SiC those of a C adatom over a second-layer C, which may not be the measured centre, were 2.01 eV too high (62%). On the hollow site, which was tried afterwards, its +1/0 level was 0.43 eV too low (13%), and its 0/−1 level 0.92 eV too high (28%). Against 46 measured levels of main-group defects in bulk crystals, placed in the middle of such stacks' channels, HSE06 gave a value for 43, and was 0.13 eV off on average (7% of the gap). That missed our marks, but beat predicting no change between like cases. Against 24 measured levels of transition metals placed likewise, HSE06 was 0.18 eV off on average (13% of the gap). That passed our check. Against 9 measured levels in insulators, which are less surely assigned, HSE06 gave a value for 7, and was 0.54 eV off on average (8% of the insulator's calculated gap), mostly too low. That missed our marks, but beat predicting no change between like cases. Against 36 measured valence offsets at insulators, HSE06 was 0.73 eV off on average (36% of their size), mostly too low. That missed our marks, but beat predicting no change between like cases. HSE06's isotropic hyperfine couplings were a median of 22% from 9 measured ones. That missed our marks, but beat predicting no change between like cases."], "members": [{"member": "in charge +2, 5.8 Å into the GaN from interface 2, the N face, (000-1), of GaN under SiO₂; in charge +1, 5.8 Å into the GaN from interface 2, the N face, (000-1), of GaN under SiO₂ (started beside N68)", "note": "In HSE06 these atoms have left their sites in the clean stack, by up to 2.6 Å: in charge +2 and +1, N70. The energies and levels of such a charge include that rearrangement. In HSE06's charge +2 and +1 the added atom has pushed one of the stack's own over 2 Å away. The place given is the added atom's, and the trap may lie several Å from it.", "HSE06": 1.57, "HISS": 1.93, "r²SCAN": 1.06}, {"member": "in charge +2, 4.0 Å into the GaN from interface 1, the Ga face, (0001), of GaN under SiO₂; in charge +1, 4.0 Å into the GaN from interface 1, the Ga face, (0001), of GaN under SiO₂ (started beside N101)", "note": "In HSE06 these atoms have left their sites in the clean stack, by up to 2.7 Å: in charge +2 and +1, N101. The energies and levels of such a charge include that rearrangement. In HSE06's charge +2 and +1 the added atom has pushed one of the stack's own over 2 Å away. The place given is the added atom's, and the trap may lie several Å from it.", "HSE06": 1.37, "HISS": 1.76, "TASK": 0.97, "r²SCAN": 0.86}, {"member": "in charge +2, 1.4 Å into the GaN from interface 1, the Ga face, (0001), of GaN under SiO₂; in charge +1, 1.4 Å into the GaN from interface 1, the Ga face, (0001), of GaN under SiO₂ (started beside N133)", "note": "In HSE06 these atoms have left their sites in the clean stack, by up to 3.6 Å: in charge +2 and +1, N134. The energies and levels of such a charge include that rearrangement. In HSE06's charge +2 and +1 the added atom has pushed one of the stack's own over 2 Å away. The place given is the added atom's, and the trap may lie several Å from it. A cell of twice the area moves HSE06's energy of charge −1 by +0.16 eV and −2 by +0.21 eV, so the values aren't converged to better than that.", "HSE06": 0.98, "HISS": 1.42, "TASK": 0.56, "r²SCAN": 0.45}, {"member": "in charge +2, 0.6 Å into the GaN from interface 1, the Ga face, (0001), of GaN under SiO₂; in charge +1, 0.5 Å into the GaN from interface 1, the Ga face, (0001), of GaN under SiO₂ (started beside O241)", "note": "In charge +1 the atoms ended in different forms in HSE06 and r²SCAN, so part of their difference is one of structure.", "HSE06": -0.39, "HISS": -0.17, "TASK": -0.67}]}, {"quantity": "the formation energy of charge +2, in eV, with atoms exchanged with their elements and the Fermi level at the valence edge of GaN"}]}